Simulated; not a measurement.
{"formula": "Li4Pt3O8", "space_group": "R-3m", "property": "relaxed structure and formation energy", "method": {"name": "r²SCAN", "program": "our DFT code", "known_error": "On oxides and halides in our tests, it missed measured formation enthalpies by 0.07 eV per atom and volumes by 1% on average. Its competing phases and elements may have used any of our builds. Put on one zero, their energies agreed within 0.13 meV per atom in nine of ten, but about one magnetic run in fifty ended in another state."}, "notes": ["A learned potential took the relaxation's first steps, and DFT finished it. No distortion of lower symmetry was looked for, except any that an order of spins or orbitals brings, so the crystal may be unstable against one.", "The values with spin–orbit coupling rest on a further run, with no atom moved. All the others leave it out. In our tests on six compounds, our DFT code and VASP differed by 0.01 eV per atom on average in the coupling's effect on the formation energy.", "The hull is built from a list of measured and predicted phases of these elements, in the same method. Most of those were relaxed by a learned potential and then loosely by DFT, which in a few left the potential's cell as it was.", "In our tests the cohesive energies of 22 transition metals missed by 0.4 eV per atom on average, and a compound carries its elements' errors in proportion.", "A label such as Li1 counts that element's sites, in the structure's order.", "The formation energy is relative to bcc Li, fcc Pt and O₂ molecules.", "Our list of phases has no other structure of this formula, so none was compared.", "In our tests on compounds of Rh, Ir, Pd, Pt or Au with oxygen or a halogen, the gap in r²SCAN was typically 30 to 50% narrower than HSE06's, which may itself be too wide."], "values": {"formation_energy_eV_per_atom": -1.286, "energy_above_hull_meV_per_atom": 40, "cohesive_energy_eV_per_atom": 4.36, "band_gap_eV": 1.71, "gap_is_direct": true, "least_direct_gap_eV": 1.71, "density_g_per_cm3": 7.76, "volume_Å3_per_atom": 10.57, "magnetic_order": "none", "formation_energy_with_spin_orbit_eV_per_atom": -1.304, "band_gap_with_spin_orbit_eV": 1.75, "least_direct_gap_with_spin_orbit_eV": 1.76, "dimensions_of_bonding": 3, "is_polar": false, "nearest_neighbours_Å": {"Li–O": 1.91, "Pt–O": 2.01}, "neighbours": {"Li1": "6 O at 2.20 Å [LiO₆ octahedron, angles 83 to 97°]", "Li2": "6 O at 2.11 Å [LiO₆ octahedron, angles 85 to 95°]", "Li3": "4 O (1 at 1.91 and 3 at 2.07 Å) [LiO₄ tetrahedron, angles 97 to 120°]", "Pt": "6 O (2 at 2.01 and 4 at 2.04 Å) [PtO₆ octahedron, angles 84 to 96°]", "O1": "1 Li at 1.91 Å and 3 Pt at 2.01 Å", "O2": "2 Pt at 2.04 Å and 3 Li (1 at 2.07, 1 at 2.11 and 1 at 2.20 Å)"}, "shortest_distances_of_other_pairs_Å": {"Li–Li": 2.13, "Li–Pt": 3.01, "Pt–Pt": 3.01}, "lowest_mixture_of_other_formulas": [{"formula": "Li2PtO3", "space_group": "C2", "share_of_atoms": 0.533, "formation_energy_eV_per_atom": -1.495, "structure_is_from": "the Materials Project"}, {"formula": "Li4Pt5O12", "space_group": "C2/c", "share_of_atoms": 0.467, "formation_energy_eV_per_atom": -1.132, "structure_is_by_analogy": true}], "energy_above_that_mixture_meV_per_atom": 40}, "structure": {"cell": {"a": 6.027, "c": 15.127}, "sites": [["Li", "3a", 0, 0, 0], ["Li", "3b", 0, 0, 0.5], ["Li", "6c", 0, 0, 0.3591], ["Pt", "9d", 0.5, 0, 0.5], ["O", "6c", 0, 0, 0.2328], ["O", "18h", 0.1611, 0.8389, 0.0938]], "relaxed_in": "r²SCAN", "before_relaxation": {"source": "a calculated one from the Alexandria database", "space_group": "R-3m", "cell": {"a": 6.114, "c": 15.373}, "sites": [["Li", "3a", 0, 0, 0], ["Li", "3b", 0, 0, 0.5], ["Li", "6c", 0, 0, 0.3591], ["Pt", "9d", 0.5, 0, 0.5], ["O", "6c", 0, 0, 0.2321], ["O", "18h", 0.1608, 0.8392, 0.0939]]}}, "notes_on_the_results": {"notes": ["Through its 6 O, Li1 shares edges with 6 Pt, and corners with 12 Li (Li–O–Li 110 to 171°). Through its 6 O, Li2 shares faces with 2 Li, edges with 6 Pt, and corners with 6 Li (Li–O–Li 171°). Through its 4 O, Li3 shares a face with 1 Li, and corners with 3 Li (Li–O–Li 110°) and 9 Pt. Through its 6 O, Pt shares edges with 4 Li and 4 Pt, and corners with 6 Li.", "The relaxed crystal is itself among the listed phases, one from Alexandria.", "No moments survive from a start with parallel spins.", "The band gap is direct, at the zone-boundary point k = (0, 0.5, 1). The valence bands are as high at a point near k = (0, 0.33, 1.38), to within 0.01 eV. Here k is in the reciprocal axes of the conventional cell."]}, "run_times": {"relaxation_and_ground_state": ["The learned potential PET-MAD, first guess at the structure, which DFT may not use (15 atoms): 10 s on 4 vCPUs (Intel Xeon).", "Our DFT code, r²SCAN single point, 3 runs (15 atoms): from 12 s (4×4×4 k-mesh, spin-polarised) to 15 s (6×6×6 k-mesh) on 4 vCPUs (Intel Xeon), summing to 39 s.", "Our DFT code, r²SCAN relaxation (15 atoms, 4×4×4 k-mesh, 6 steps): 14 s on 4 vCPUs (Intel Xeon).", "Our DFT code, r²SCAN single point with band energies, 3 runs (15 atoms, 4×4×4 k-mesh): from 10 s (bands at 28 k-points) to 16 s (bands at 61 k-points) on 4 vCPUs (Intel Xeon), summing to 36 s.", "Our DFT code, r²SCAN+SOC single point with band energies (15 atoms, 50 k-points, bands at 10 k-points): 8 s on 16 vCPUs (AMD EPYC).", "Together these used 8.7 vCPU-minutes."]}}